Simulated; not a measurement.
{"formula": "AgCu5Cl12", "space_group": "P-1", "property": "band gap", "method": {"name": "HSE06, without phonons or spin–orbit coupling", "program": "dft", "known_error": "In our tests on 44 magnetic insulators of 3d metals, HSE06 missed the measured gap, mostly an edge of absorption, by 0.7 eV on average, and was usually too wide."}, "notes": ["The least direct gap is taken within one spin.", "HSE06 can hold up moments and open a false gap in a compound of more than divalent copper that is really a metal.", "Coordinates of k are in the reciprocal axes of the conventional cell.", "The remaining notes are on the crystal's structure and ground state.", "r²SCAN binds monovalent Cu in halides too weakly against divalent Cu and the metal, by 0.3 to 0.5 eV for each Cu atom in our tests against measurement. So it makes the real CuCl, CuBr and CuI unstable, and halides with less Cu too stable.", "r²SCAN+rVV10 can choose the wrong magnetic order, or give one to a crystal that really has none."], "caution": "The crystal's structure or ground state is in some doubt; see the notes after the results.", "values": {"band_gap_eV": 1.35, "gap_type": "between opposite spins", "valence_top_at": "zone-boundary point k = (0, 0, 0.5)", "conduction_bottom_at": "zone-boundary point k = (0.5, 0, 0.5)", "least_direct_gap_eV": 1.77, "least_direct_gap_at": "Γ", "sizes_of_the_largest_moments_within_atomic_spheres_μB": {"Cu": 0.66, "Ag": 0.4, "Cl": 0.19}}, "structure": {"cell": {"a": 3.706, "b": 9.019, "c": 12.024, "alpha": 96.71, "beta": 74.89, "gamma": 96.92}, "sites": [["Ag", "1a", 0, 0, 0], ["Cu", "1f", 0.5, 0, 0.5], ["Cu", "2i", 0.172, 0.3338, 0.4986], ["Cu", "2i", 0.2771, 0.6607, 0.0066], ["Cl", "2i", 0.2323, 0.8688, 0.1308], ["Cl", "2i", 0.2426, 0.1134, 0.3814], ["Cl", "2i", 0.2766, 0.4511, 0.8812], ["Cl", "2i", 0.0959, 0.5523, 0.6178], ["Cl", "2i", 0.1823, 0.2338, 0.1134], ["Cl", "2i", 0.5522, 0.7782, 0.3857]], "relaxed_in": "r²SCAN+rVV10", "starting_structure": "a calculated one from the Alexandria database"}, "ground_state": {"method": "r²SCAN+rVV10", "program": "dft", "energy_above_hull_meV_per_atom": 21, "band_gap_eV": 0.35, "magnetic_order": "ferrimagnetic"}, "notes_on_the_results": {"notes": ["The valence top is in the spin of the positive moments, and the conduction bottom in the other.", "The remaining notes are on the crystal's structure and ground state.", "The crystal's relaxation moved far from the starting structure."]}, "run_times": {"this_property": ["HSE06 single point with band energies (18 atoms, 20 k-points, bands at 8 k-points, spin-polarised): 40 s on 16 vCPUs (AMD EPYC)."]}}